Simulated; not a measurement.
{"formula": "BiNb3(PO4)6", "space_group": "R3", "property": "refractive index and optical absorption", "method": {"name": "r²SCAN by independent particles, moved to HSE06's gap, without excitons, local fields, phonons or spin–orbit coupling", "program": "dft", "known_error": "In our tests on 54 crystals with direct gaps over 1.2 eV, it missed the refractive index measured below the gap by 3% on average, while Abbe numbers were about a quarter too high, and absorption near the edge was often only half the measured."}, "notes": ["If p, d or f levels of Bi form a band edge, spin–orbit coupling mixes them, which can brighten a weak or forbidden transition, though not one that parity forbids.", "The onsets share the error of HSE06's gap. In our tests on 25 oxides of early transition metals to which it gave 2 to 4 eV, HSE06 missed the measured gap, mostly an edge of absorption, by 0.4 eV on average, and was usually too wide.", "Coordinates of k are in the reciprocal axes of the conventional cell."], "structure": {"cell": {"a": 8.758, "c": 22.459}, "sites": [["Bi", "3a", 0, 0, -0.0001], ["Nb", "3a", 0, 0, 0.2231], ["Nb", "3a", 0, 0, 0.5047], ["Nb", "3a", 0, 0, 0.7228], ["P", "9b", 0.0457, 0.3791, 0.7817], ["P", "9b", 0.0783, 0.6922, 0.2803], ["O", "9b", 0.0231, 0.2037, 0.4608], ["O", "9b", 0.021, 0.8328, 0.2747], ["O", "9b", 0.0599, 0.2111, 0.7702], ["O", "9b", 0.0666, 0.2326, 0.0628], ["O", "9b", 0.1579, 0.7494, 0.6148], ["O", "9b", 0.1577, 0.4712, 0.8376], ["O", "9b", 0.1907, 0.7202, 0.2248], ["O", "9b", 0.1959, 0.7358, 0.3363]], "relaxed_in": "r²SCAN", "starting_structure": "a guess, made by putting other elements into another crystal's structure, and relaxing or resizing it with learned potentials"}, "values": {"refractive_index_at_long_wavelengths": 1.82, "electronic_permittivity": 3.33, "refractive_index_at_589_nm": 1.88, "refractive_index_at_589_nm_by_polarisation": {"across c": 1.88, "along c": 1.87}, "birefringence_at_long_wavelengths": 0.014, "birefringence_at_589_nm": 0.016, "abbe_number": 21, "onset_of_direct_absorption_at_1_per_μm_eV": 3.79, "onset_above_band_gap_eV": 0.04, "onset_of_direct_absorption_at_10_per_μm_eV": 4.42, "direct_absorption_at_589_nm_per_μm": 0, "efficiency_of_an_ideal_solar_cell_0.5_μm_thick_by_direct_absorption_percent": 0.3}, "ground_state": {"method": "r²SCAN", "program": "dft", "energy_above_hull_meV_per_atom": 0, "magnetic_order": "none"}, "notes_on_the_results": {"notes": ["Every transition is moved up by 0.86 eV, which makes the least direct gap 3.75 eV, as in HSE06. That is also its band gap, to within 0.02 eV.", "The transition across r²SCAN's least direct gap, at the zone-boundary point k = (0, 0, 1.5), is weak: its Kane energy 2|p|²/m is 0.02 eV, as a mean over polarisations (0.00 across c and 0.06 along c). The first transition at that point whose mean Kane energy is 1 eV or more lies 1.57 eV higher.", "The polarisations' onsets lie close together: their spread, from where one reaches 1 per μm to where all do, is 0.01 eV.", "Up to 11 eV, the mean ε₂, smoothed, has peaks of 0.34 at 4.0 eV, 4.5 at 5.2 eV, 2.6 at 7.1 eV and 2.3 at 9.5 eV.", "The remaining notes are on the crystal's structure and ground state.", "Without spin–orbit coupling, a wide gap in r²SCAN of an oxide of Bi is typically within about 10% of the measured edge of absorption."]}, "run_times": {"this_property": ["HSE06 single point with band energies (34 atoms, 25 k-points, bands at 3 k-points): 69 s on 16 vCPUs (AMD EPYC).", "r²SCAN single point with independent-particle optics, 2 runs (34 atoms, 50 k-points): 23 s (1 k-point for the optics, 69 empty bands) and 3.8 min (120 empty bands) on 16 vCPUs (AMD EPYC).", "Together these used 85 vCPU-minutes."]}}